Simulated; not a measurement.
{"formula": "RbTlBeCl4", "space_group": "P2_1/m", "property": "effective masses", "method": {"name": "r²SCAN+rVV10 without spin–orbit coupling or phonons, as the bare bands' conductivity masses, averaged over each edge's carriers at 300 K", "program": "The DFT code and BoltzTraP2 26.3.1", "known_error": "Without spin–orbit coupling, masses in compounds of Tl, Pb, Bi, Po or At can be far off, and in our tests on two lead chalcogenides were about four times the measured ones or more."}, "notes": ["A carrier's mass is the harmonic mean over directions.", "The distance to the next band is the least at one k-point, among the states within 0.1 eV of the edge.", "Spin–orbit coupling on its heavy atoms can change the masses markedly.", "Spin–orbit coupling splits a degenerate valence top, and can make the holes' density-of-states mass lighter.", "Coordinates of k are in the reciprocal axes of the conventional cell.", "The remaining notes are on the crystal's structure and ground state.", "Without spin–orbit coupling, the gap in r²SCAN+rVV10 of a halide of Tl or Pb is typically about 10% too narrow.", "With spin–orbit coupling a gap in r²SCAN+rVV10 is usually too narrow, so it needn't be nearer the real one than the gap without."], "structure": {"cell": {"a": 6.545, "b": 6.73, "c": 8.993, "beta": 109.06}, "sites": [["Rb", "2e", 0.2051, 0.25, 0.0296], ["Tl", "2e", 0.3192, 0.25, 0.5887], ["Be", "2e", 0.8256, 0.25, 0.2323], ["Cl", "2e", 0.6059, 0.25, 0.3463], ["Cl", "2e", 0.6806, 0.25, -0.008], ["Cl", "4f", -0.0197, 0.5083, 0.7069]], "relaxed_in": "r²SCAN+rVV10", "starting_structure": "a calculated one from the Alexandria database"}, "values": {"electron_mass_mₑ": 2.3, "electron_masses_by_direction_mₑ": {"at 6° from the normal to the ab plane": 1.7, "along b": 2.5, "at 6° from a": 3.2}, "electron_density_of_states_mass_mₑ": 2.4, "effective_density_of_conduction_states_at_300_K_per_cm3": 9.5e+19, "conduction_bottom_at": "zone-boundary point k = (0, 0, 0.5)", "distance_to_the_next_conduction_band_eV": 0.29, "hole_mass_mₑ": 2.0, "hole_masses_by_direction_mₑ": {"along b": 1.2, "at 2° from [101]": 1.7, "at 21° from [10−1]": 28}, "hole_density_of_states_mass_mₑ": 4.8, "effective_density_of_valence_states_at_300_K_per_cm3": 2.6e+20, "valence_top_at": "zone-boundary point k = (0, 0.5, 0.5)", "distance_to_the_next_valence_band_eV": 0.0}, "ground_state": {"method": "r²SCAN+rVV10", "program": "dft", "energy_above_hull_meV_per_atom": 11, "magnetic_order": "none"}, "notes_on_the_results": {"notes": ["Two bands meet at the valence top, to within 5 meV."]}, "run_times": {"this_property": ["r²SCAN+rVV10 single point with band energies, 6 runs (14 atoms, 24 k-points): from 8 s (bands at 48 k-points) to 22 s (bands at 320 k-points) on 16 vCPUs, summing to 84 s.", "r²SCAN+rVV10 single point with band energies (14 atoms, 24 k-points, bands at 1 k-point): 9 s on 4 vCPUs (Intel Xeon).", "BoltzTraP2, band interpolation and Boltzmann transport (14 atoms, 7 bands, 758 irreducible k-points): 27 s on 4 vCPUs (Intel Xeon).", "Together these used 25 vCPU-minutes."]}}